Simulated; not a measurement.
{"material": "amorphous SiO₂/largely crystalline HfO₂ with an oxide layer of 50% Ba and 50% W", "family": "dipole layers between amorphous silica and largely crystalline hafnia", "design": {"dopant": "Ba", "codopant": "W", "share": 50}, "added_cations_1e14_per_cm2": {"Ba": 3.63, "W": 3.63}, "method": "Learned potentials made this structure. NEP89 quenched the two films, and PET-MAD relaxed them, and then, with every mass set to 25 u, melted the middle of the stack at 5000 K, held it at 3200 K for 4.5 ps, cooled it to 1400 K in 9 ps and then to 100 K, and relaxed it. r²SCAN at 500 eV (PAW, Γ point, dipole correction) then relaxed it for up to 12 steps, towards 0.12 eV/Å. Atoms tagged 0 stayed where the potentials put them, and those tagged 2 moved as one body. The undoped stacks' and crystalline oxides' values were calculated beforehand in the DFT code, with the same PAW files. A threshold shift is the vacuum step of a blank, which is the same stack with a layer of HfO₂, less this stack's.", "check_against_measurements": "This method missed its check: for six elements, differences between mean shifts were 0.32 V off, where 0.25 was allowed and predicting no change gives 0.44. That supports a large change's direction, and not its size. The other quantities are unchecked. No measured shift was compared for Ba. No measured shift was compared for W.", "limits": "There is no silicon channel, gate metal or fixed charge, and the layer was put at the interface by hand. The potentials have no explicit long-range electrostatics. PET-MAD's energies favour large dipoles more than r²SCAN's do, so it probably exaggerates differences between layers. The slab's free faces can set its gap. The melt's height is fixed by an assumed volume for each oxide, which the added thickness mostly repeats.", "note": "This is one small glass. Its step scatters from glass to glass by 0.6 to 1.2 V, depending on the layer, so only the mean of many is a prediction. A state's shares are as the DFT code divides it among the atoms, and another division would give other shares.", "zero_of_the_shifts": "The blank only adds HfO₂ to HfO₂, which should shift nothing, yet its vacuum step lies 0.26 ± 0.05 V from that of the stack with no layer, for an unknown cause. So the zero of these shifts is unsure by about that much, and those from the blank were mostly more negative than the measured ones.", "threshold_shift_of_all_cells_V": {"mean": -0.804, "standard_error": 0.086, "cells": 128, "mean_from_the_stack_with_no_layer": -0.54}, "r2SCAN": {"vacuum_step_hafnia_less_silica_eV": -1.778, "slab_gap_eV": 2.806, "highest_filled_state_shares": {"Si": 0.04, "O": 0.93, "Hf": 0.0, "Ba": 0.03, "W": 0.0}, "lowest_empty_state_shares": {"Si": 0.0, "O": 0.39, "Hf": 0.08, "Ba": 0.01, "W": 0.52}, "threshold_shift_V": 0.512, "largest_force_left_eV_per_angstrom": 0.108, "dopants": {"Ba": {"effective_coordination_number": 4.86, "oxygen_bond_angstrom": 2.682, "share_of_its_oxygens_on_Si": 0.53, "share_of_its_oxygens_on_Hf": 0.35}, "W": {"effective_coordination_number": 4.6, "oxygen_bond_angstrom": 1.844, "share_of_its_oxygens_on_Si": 0.15, "share_of_its_oxygens_on_Hf": 0.65}}, "Si_O_Si_bridges": 44, "oxygens_on_one_Si": 8, "O_O_bonds": 0}, "structure_from_the_learned_potentials": {"cell_angstrom": [10.5, 10.5, 30.0], "elements": "Si O Si O O O O O O Si O O Si O O O Si O O O Si O O O Si O O O O O Si O Si Si Si Si Si Si O O O O O Si Si O O O Si O O Si O Si Si O O Si O Si O O O O Si O O O O O Si O O O O Hf O O O O Hf O O Hf O Hf Hf O O O O O Hf O Hf O Hf O Hf Hf Hf O Hf O Hf O Hf O Hf O O Hf O O Hf O Hf O O O O O O Hf Hf Hf Hf O O O O Hf O O O O O O O O O Hf O O O Ba O O O O W O O O O O W Ba W Ba W O O O O O O Ba", "tags": "110101100111101110000000111110101111000111001001001010011001101110010001122221121222121211112112111212122211222112112211121112211222222211112212111111111111111111111111", "positions_angstrom": [[3.782, 9.743, 14.065], [6.942, 1.893, 14.165], [9.562, 9.841, 6.391], [0.115, 9.256, 11.866], [8.583, 8.67, 5.783], [2.481, 3.245, 14.537], [4.765, 2.898, 13.187], [3.155, 3.699, 7.946], [9.185, 4.072, 5.687], [3.788, 5.672, 11.388], [4.765, 0.524, 14.248], [10.41, 0.07, 9.625], [7.718, 8.019, 9.617], [2.905, 9.26, 7.679], [1.479, 8.472, 9.731], [6.414, 3.804, 9.992], [2.75, 9.407, 9.298], [1.441, 1.63, 7.382], [7.373, 2.01, 5.866], [2.531, 6.176, 7.396], [7.741, 3.559, 6.318], [5.068, 5.57, 7.676], [2.299, 7.861, 5.456], [6.284, 1.317, 8.137], [10.158, 0.189, 12.526], [1.167, 2.7, 9.626], [7.786, 1.603, 10.122], [5.374, 5.469, 11.627], [8.575, 0.287, 12.17], [8.574, 0.166, 7.408], [7.382, 0.35, 11.09], [7.752, 3.458, 7.973], [4.237, 8.532, 11.642], [6.989, 2.555, 9.087], [6.842, 5.134, 10.919], [5.643, 1.552, 13.292], [7.122, 0.737, 6.881], [2.515, 6.272, 5.779], [0.587, 4.054, 7.402], [2.437, 0.431, 9.832], [7.876, 4.935, 12.101], [3.423, 5.412, 9.828], [2.121, 0.061, 5.478], [1.067, 1.28, 5.813], [0.051, 9.032, 10.241], [4.037, 5.784, 5.302], [10.129, 0.573, 5.479], [4.102, 8.954, 10.053], [3.575, 5.255, 8.231], [0.416, 9.106, 6.903], [7.171, 6.576, 10.135], [7.108, 8.424, 6.482], [0.549, 1.375, 11.719], [5.492, 5.781, 6.116], [1.964, 9.177, 6.353], [5.658, 8.366, 12.298], [3.334, 9.616, 12.533], [1.657, 3.068, 8.118], [7.347, 8.009, 8.042], [3.727, 4.0, 13.861], [9.348, 8.066, 9.791], [6.373, 9.893, 6.323], [3.35, 7.16, 11.763], [3.064, 4.726, 12.506], [1.018, 1.16, 10.159], [0.985, 2.749, 5.104], [1.237, 5.369, 5.231], [6.027, 0.838, 11.888], [6.233, 7.219, 5.85], [6.572, 4.59, 5.79], [0.334, 4.105, 5.801], [7.22, 9.442, 10.278], [1.537, 7.448, 15.48], [2.302, 8.098, 23.076], [0.539, 3.164, 24.891], [4.051, 6.984, 23.362], [5.796, 5.577, 22.876], [0.552, 1.49, 21.227], [4.043, 1.539, 21.269], [7.555, 0.357, 24.827], [5.657, 0.146, 20.76], [4.047, 3.168, 24.889], [0.545, 0.355, 24.833], [4.044, 1.733, 23.364], [9.594, 3.396, 19.856], [0.551, 6.981, 23.369], [9.014, 5.276, 20.815], [7.542, 3.167, 24.886], [0.724, 3.059, 17.454], [8.061, 2.831, 17.68], [0.973, 9.464, 20.413], [7.033, 5.812, 16.925], [9.293, 4.317, 24.464], [7.839, 8.33, 16.872], [5.818, 5.523, 20.666], [2.289, 0.32, 22.879], [9.374, 0.121, 20.544], [4.318, 8.345, 14.755], [7.364, 2.589, 19.484], [2.292, 4.316, 24.464], [4.171, 8.126, 19.005], [5.794, 2.848, 23.069], [0.312, 7.821, 19.513], [4.043, 5.608, 24.83], [0.54, 1.73, 23.362], [4.057, 8.416, 24.89], [6.815, 9.742, 17.847], [5.29, 6.432, 18.93], [5.796, 4.318, 24.458], [7.55, 8.417, 24.888], [5.801, 8.1, 23.067], [5.071, 5.045, 17.114], [0.422, 6.387, 21.09], [9.294, 5.577, 22.883], [2.472, 5.64, 20.797], [7.921, 0.47, 19.07], [9.304, 9.569, 24.46], [9.304, 8.098, 23.075], [7.406, 4.081, 20.941], [1.787, 3.894, 19.967], [5.534, 1.485, 19.22], [0.555, 8.413, 24.896], [7.503, 0.573, 16.394], [4.018, 2.966, 19.552], [2.288, 0.361, 20.791], [7.546, 1.733, 23.358], [5.803, 9.566, 24.459], [7.54, 6.598, 21.213], [4.142, 6.843, 21.244], [5.798, 0.324, 22.876], [7.542, 5.609, 24.836], [7.55, 6.984, 23.363], [4.047, 0.357, 24.832], [2.292, 2.845, 23.079], [9.299, 0.323, 22.872], [2.287, 5.572, 22.88], [3.877, 6.792, 16.94], [10.385, 0.508, 14.05], [4.116, 4.349, 20.959], [3.837, 9.599, 20.436], [0.545, 5.606, 24.841], [2.302, 9.566, 24.464], [7.524, 1.294, 21.251], [9.293, 2.851, 23.07], [9.128, 5.946, 18.884], [3.302, 1.741, 16.349], [3.622, 3.869, 17.816], [2.306, 7.04, 19.396], [10.205, 7.833, 17.638], [9.126, 8.751, 20.15], [7.484, 2.377, 15.948], [5.856, 3.998, 19.042], [2.594, 9.969, 15.196], [4.924, 9.308, 17.463], [5.895, 3.224, 16.286], [9.388, 6.103, 15.727], [2.938, 8.162, 16.154], [10.322, 10.053, 16.257], [0.617, 2.604, 19.105], [6.512, 6.604, 13.815], [8.661, 6.667, 17.178], [2.386, 8.957, 17.704], [6.135, 9.031, 19.689], [2.431, 1.584, 19.128], [8.908, 3.155, 15.28], [4.528, 4.975, 14.929], [10.378, 0.927, 18.849], [0.12, 3.59, 13.464]]}, "structure_after_r2SCAN": {"cell_angstrom": [10.5, 10.5, 30.0], "elements": "Si O Si O O O O O O Si O O Si O O O Si O O O Si O O O Si O O O O O Si O Si Si Si Si Si Si O O O O O Si Si O O O Si O O Si O Si Si O O Si O Si O O O O Si O O O O O Si O O O O Hf O O O O Hf O O Hf O Hf Hf O O O O O Hf O Hf O Hf O Hf Hf Hf O Hf O Hf O Hf O Hf O O Hf O O Hf O Hf O O O O O O Hf Hf Hf Hf O O O O Hf O O O O O O O O O Hf O O O Ba O O O O W O O O O O W Ba W Ba W O O O O O O Ba", "tags": "110101100111101110000000111110101111000111001001001010011001101110010001122221121222121211112112111212122211222112112211121112211222222211112212111111111111111111111111", "positions_angstrom": [[3.749, 9.333, 14.058], [6.718, 1.732, 13.931], [9.562, 9.841, 6.391], [0.03, 9.175, 11.819], [8.583, 8.67, 5.783], [1.973, 3.354, 14.205], [4.239, 2.354, 13.163], [3.155, 3.699, 7.946], [9.185, 4.072, 5.687], [3.833, 5.588, 11.338], [4.76, 0.087, 14.269], [10.432, 0.038, 9.599], [7.765, 7.97, 9.596], [2.905, 9.26, 7.679], [1.498, 8.433, 9.73], [6.399, 3.766, 9.968], [2.759, 9.376, 9.296], [1.441, 1.63, 7.382], [7.373, 2.01, 5.866], [2.531, 6.176, 7.396], [7.741, 3.559, 6.318], [5.068, 5.57, 7.676], [2.299, 7.861, 5.456], [6.284, 1.317, 8.137], [10.154, 0.101, 12.54], [1.169, 2.664, 9.629], [7.761, 1.573, 10.157], [5.421, 5.414, 11.598], [8.551, 0.289, 12.227], [8.574, 0.166, 7.408], [7.366, 0.293, 11.11], [7.752, 3.458, 7.973], [4.228, 8.43, 11.609], [7.0, 2.524, 9.081], [6.864, 5.089, 10.864], [5.382, 1.21, 13.219], [7.122, 0.737, 6.881], [2.515, 6.272, 5.779], [0.587, 4.054, 7.402], [2.454, 0.39, 9.867], [7.918, 4.83, 12.027], [3.446, 5.437, 9.794], [2.121, 0.061, 5.478], [1.067, 1.28, 5.813], [0.056, 8.993, 10.193], [4.037, 5.784, 5.302], [10.129, 0.573, 5.479], [4.107, 8.87, 10.032], [3.575, 5.255, 8.231], [0.416, 9.106, 6.903], [7.227, 6.519, 10.107], [7.108, 8.424, 6.482], [0.525, 1.297, 11.735], [5.492, 5.781, 6.116], [1.964, 9.177, 6.353], [5.645, 8.283, 12.284], [3.277, 9.439, 12.521], [1.657, 3.068, 8.118], [7.347, 8.009, 8.042], [3.429, 3.724, 13.653], [9.396, 7.995, 9.702], [6.373, 9.893, 6.323], [3.372, 7.043, 11.778], [3.098, 4.518, 12.266], [1.03, 1.125, 10.177], [0.985, 2.749, 5.104], [1.237, 5.369, 5.231], [5.903, 0.634, 11.786], [6.233, 7.219, 5.85], [6.572, 4.59, 5.79], [0.334, 4.105, 5.801], [7.305, 9.373, 10.311], [1.349, 7.004, 15.172], [2.002, 7.127, 22.813], [0.239, 2.194, 24.628], [3.75, 6.013, 23.1], [5.496, 4.607, 22.614], [0.277, 0.604, 20.973], [3.774, 0.624, 20.974], [7.255, -0.613, 24.565], [5.332, -0.775, 20.515], [3.746, 2.198, 24.626], [0.245, -0.615, 24.571], [3.744, 0.762, 23.101], [9.281, 2.517, 19.699], [0.25, 6.01, 23.106], [8.734, 4.453, 20.529], [7.242, 2.196, 24.624], [0.308, 2.266, 17.288], [7.872, 2.059, 17.526], [0.656, 8.57, 20.22], [6.752, 5.207, 16.849], [8.993, 3.346, 24.201], [7.504, 7.733, 16.663], [5.511, 4.556, 20.43], [1.989, -0.65, 22.616], [9.1, -0.824, 20.291], [4.185, 7.855, 14.614], [7.133, 1.713, 19.286], [1.992, 3.345, 24.201], [3.904, 7.262, 18.74], [5.494, 1.878, 22.806], [0.064, 6.948, 19.231], [3.743, 4.637, 24.567], [0.24, 0.76, 23.099], [3.757, 7.446, 24.628], [6.402, 9.197, 17.545], [4.93, 5.508, 18.715], [5.496, 3.347, 24.195], [7.25, 7.446, 24.626], [5.501, 7.13, 22.804], [4.768, 4.368, 16.854], [0.141, 5.512, 20.857], [8.994, 4.606, 22.62], [2.177, 4.737, 20.532], [7.759, -0.382, 18.748], [9.004, 8.598, 24.197], [9.004, 7.128, 22.812], [7.152, 3.203, 20.733], [1.425, 3.047, 19.714], [5.321, 0.493, 18.878], [0.255, 7.443, 24.633], [7.19, -0.018, 16.044], [3.787, 2.035, 19.169], [1.996, -0.533, 20.495], [7.246, 0.762, 23.095], [5.503, 8.595, 24.196], [7.219, 5.701, 20.945], [3.853, 5.884, 21.016], [5.498, -0.647, 22.614], [7.242, 4.639, 24.573], [7.25, 6.013, 23.1], [3.747, -0.613, 24.569], [1.992, 1.874, 22.816], [8.999, -0.647, 22.61], [1.987, 4.602, 22.618], [3.585, 6.163, 16.714], [10.471, 0.236, 14.082], [3.782, 3.393, 20.62], [3.533, 8.67, 20.221], [0.244, 4.635, 24.578], [2.002, 8.596, 24.201], [7.21, 0.33, 20.982], [8.993, 1.88, 22.808], [8.95, 5.238, 18.618], [2.193, 1.474, 15.681], [3.374, 3.061, 17.507], [2.029, 6.159, 19.144], [9.915, 7.174, 17.374], [8.844, 7.824, 19.925], [7.318, 1.838, 15.746], [5.604, 3.047, 18.862], [2.532, 9.482, 15.166], [4.553, 8.526, 17.222], [5.79, 2.734, 16.131], [8.96, 5.591, 15.407], [2.714, 7.643, 15.994], [9.864, 9.436, 16.125], [0.298, 1.737, 18.929], [6.342, 6.467, 13.85], [8.359, 6.073, 16.961], [2.034, 8.206, 17.587], [5.85, 8.213, 19.344], [2.132, 0.74, 18.866], [8.778, 2.612, 15.161], [4.351, 4.509, 14.762], [10.149, 0.032, 18.618], [-0.478, 3.761, 13.204]]}, "run_times": ["melt and quench of 2 cells with the learned potential PET-MAD, 64 runs (168 atoms): 2,217 to 6,016 s each on 4 vCPUs (AMD EPYC, Intel Xeon).", "r²SCAN relaxation, 128 runs (168 atoms): 144 to 1,282 s each on 16 vCPUs (AMD EPYC, Intel Xeon).", "HSE06 single point, 4 runs (168 atoms): 447 to 1,241 s each on 16 vCPUs (AMD EPYC, Intel Xeon)."]}